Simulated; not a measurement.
{"series": "K on Ba's site in different crystals", "what_changes": "the host, in order of its band gap", "about": "These values are gathered from the members' own records, and the series may have further members that aren't given here. A pair of members is compared in the methods that have both. The methods disagree on it if two put it in opposite orders, each by more than any stated margin, and it's otherwise too close to tell if one is within that margin. Signs are counted likewise. A percentage is null where the mean size is within the margin. Agreement between methods doesn't show that they're right.", "quantities": [{"quantity": "the donor level, at which it stops being positive, in eV below the conduction-band bottom", "methods_and_checks": ["Each member is one guest atom in a supercell at one k-point, corrected for the cell's size, and usually by a larger cell in r²SCAN, which in narrow gaps has four. With VASP its structures were searched for in PBEsol and relaxed in r²SCAN, with rVV10 where that is named. The hybrids HSE06 and DD-RSH-CAM, in our DFT code, start mainly from those and from each other's, and r²SCAN's levels are set against HSE06's band edges, so the three aren't independent. Spin–orbit coupling is left out. Where an element has several sites, members may be on different ones. A value that isn't settled is left out, and the members' own records have further doubts. On 104 measured levels r²SCAN was 14% of the gap off on average, which passed our mark. It missed on 3d metals on a site and in Ge. On 105 measured levels HSE06 was 13% of the gap off on average, which passed our mark. It missed on 3d metals on a site, on interstitials and in Ge. On 98 measured levels DD-RSH-CAM was 16% of the gap off on average, which passed our mark. It missed on 3d metals on a site, on interstitials, in Ge, on single acceptors, on interstitial hydrogen and on 3d metals. The tests of the method as it's run here weren't blind: the calculation, and our rules for which values count, were refined after results on those cases had been seen, though nothing was fitted to them. In earlier blind tests against measurement, all three passed our mark on hydrogen and missed it on single donors, and r²SCAN passed it on 3d metals and missed it on single acceptors. A level in the gap is never negative, so the tally of signs says nothing here."], "members": [{"member": "BaTiO3 (P4mm)", "note": "It is (+1/−1) in each method. The host is probably unstable at 0 K.", "r²SCAN": 3.0, "HSE06": 2.78, "DD-RSH-CAM": 3.16}, {"member": "BaTiO3 (R3m)", "note": "It is (+1/−1) in each method.", "r²SCAN": 3.45, "HSE06": 3.43, "DD-RSH-CAM": 3.83}], "agreement": {"margin": 0.05, "all methods": {"on_each_member's_sign": {"agree": 2, "disagree": 0}, "on_each_pair's_order": {"agree": 1, "disagree": 0}}, "HSE06 against r²SCAN": {"on_each_member's_sign": {"agree": 2, "disagree": 0}, "on_each_pair's_order": {"agree": 1, "disagree": 0}, "mean_difference": -0.12, "mean_absolute_difference_as_percent_of_the_mean_size": 3.7, "mean_absolute_difference_in_changes_between_members_as_percent_of_their_mean_size": 44.4}, "DD-RSH-CAM against r²SCAN": {"on_each_member's_sign": {"agree": 2, "disagree": 0}, "on_each_pair's_order": {"agree": 1, "disagree": 0}, "mean_difference": 0.27, "mean_absolute_difference_as_percent_of_the_mean_size": 8.4, "mean_absolute_difference_in_changes_between_members_as_percent_of_their_mean_size": 48.9}}}, {"quantity": "the acceptor level, at which it turns negative, in eV above the valence-band top", "methods_and_checks": ["Each member is one guest atom in a supercell at one k-point, corrected for the cell's size, and usually by a larger cell in r²SCAN, which in narrow gaps has four. With VASP its structures were searched for in PBEsol and relaxed in r²SCAN, with rVV10 where that is named. The hybrids HSE06 and DD-RSH-CAM, in our DFT code, start mainly from those and from each other's, and r²SCAN's levels are set against HSE06's band edges, so the three aren't independent. Spin–orbit coupling is left out. Where an element has several sites, members may be on different ones. A value that isn't settled is left out, and the members' own records have further doubts. On 104 measured levels r²SCAN was 14% of the gap off on average, which passed our mark. It missed on 3d metals on a site and in Ge. On 105 measured levels HSE06 was 13% of the gap off on average, which passed our mark. It missed on 3d metals on a site, on interstitials and in Ge. On 98 measured levels DD-RSH-CAM was 16% of the gap off on average, which passed our mark. It missed on 3d metals on a site, on interstitials, in Ge, on single acceptors, on interstitial hydrogen and on 3d metals. The tests of the method as it's run here weren't blind: the calculation, and our rules for which values count, were refined after results on those cases had been seen, though nothing was fitted to them. In earlier blind tests against measurement, all three passed our mark on hydrogen and missed it on single donors, and r²SCAN passed it on 3d metals and missed it on single acceptors. A level in the gap is never negative, so the tally of signs says nothing here."], "members": [{"member": "BaTiO3 (P4mm)", "note": "It is (+1/−1) in each method. The host is probably unstable at 0 K.", "r²SCAN": 0.3, "HSE06": 0.56, "DD-RSH-CAM": 1.16}, {"member": "BaTiO3 (R3m)", "note": "It is (+1/−1) in each method.", "r²SCAN": 0.51, "HSE06": 0.73, "DD-RSH-CAM": 1.36}], "agreement": {"margin": 0.05, "all methods": {"on_each_member's_sign": {"agree": 2, "disagree": 0}, "on_each_pair's_order": {"agree": 1, "disagree": 0}}, "HSE06 against r²SCAN": {"on_each_member's_sign": {"agree": 2, "disagree": 0}, "on_each_pair's_order": {"agree": 1, "disagree": 0}, "mean_difference": 0.24, "mean_absolute_difference_as_percent_of_the_mean_size": 59.3, "mean_absolute_difference_in_changes_between_members_as_percent_of_their_mean_size": 19.0}, "DD-RSH-CAM against r²SCAN": {"on_each_member's_sign": {"agree": 2, "disagree": 0}, "on_each_pair's_order": {"agree": 1, "disagree": 0}, "mean_difference": 0.855, "mean_absolute_difference_as_percent_of_the_mean_size": 211.1, "mean_absolute_difference_in_changes_between_members_as_percent_of_their_mean_size": 4.8}}}, {"quantity": "formation energy from the elements at 0 K, with the Fermi level in mid-gap, in eV", "methods_and_checks": ["The guest comes from its element at 0 K, and any atom that it replaces returns to its own, so no compound limits their chemical potentials. The Fermi level is in the middle of HSE06's gap, and each method has its own lowest charge there. The elements have r²SCAN's structures and magnetic orders in each method, but for weak moments and moves worth under 0.05 eV, and any change that r²SCAN found in a larger supercell is added in each. Unless it's noted otherwise, the r²SCAN and rev-vdW-DF2 values are VASP's, shifted by our DFT code's difference from it on single points in r²SCAN. The HSE06 value comes from the same code and supercells as its levels, with no dispersion forces. The rev-vdW-DF2 value comes from single points in VASP on r²SCAN's structures and spins, at each charge within 0.5 eV of the lowest in r²SCAN. HSE06's and rev-vdW-DF2's formation energies haven't been checked against measurements."], "members": [{"member": "BaTiO3 (P4mm)", "note": "The shift of VASP's values is 0.20 eV upwards. The host is probably unstable at 0 K.", "r²SCAN": 3.54, "HSE06": 3.5, "rev-vdW-DF2": 3.42}, {"member": "BaTiO3 (R3m)", "note": "The shift of VASP's values is 0.20 eV upwards.", "r²SCAN": 3.49, "HSE06": 3.42, "rev-vdW-DF2": 3.37}], "agreement": {"margin": 0.1, "all methods": {"on_each_member's_sign": {"agree": 2, "disagree": 0}, "on_each_pair's_order": {"agree": 0, "disagree": 0, "too_close_to_tell": 1}}, "HSE06 against r²SCAN": {"on_each_member's_sign": {"agree": 2, "disagree": 0}, "on_each_pair's_order": {"agree": 0, "disagree": 0, "too_close_to_tell": 1}, "mean_difference": -0.055, "mean_absolute_difference_as_percent_of_the_mean_size": 1.6, "mean_absolute_difference_in_changes_between_members_as_percent_of_their_mean_size": null}, "rev-vdW-DF2 against r²SCAN": {"on_each_member's_sign": {"agree": 2, "disagree": 0}, "on_each_pair's_order": {"agree": 0, "disagree": 0, "too_close_to_tell": 1}, "mean_difference": -0.12, "mean_absolute_difference_as_percent_of_the_mean_size": 3.4, "mean_absolute_difference_in_changes_between_members_as_percent_of_their_mean_size": null}}}]}